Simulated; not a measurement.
{"formula": "FeC6N2H4Br2", "space_group": "Pmc2_1", "property": "effective masses", "method": {"name": "r²SCAN+rVV10 without spin–orbit coupling or phonons, as the bare bands' conductivity masses, averaged over each edge's carriers at 300 K", "program": "The DFT code and BoltzTraP2 26.3.1", "known_error": "We have no test on magnets or on bands as narrow as its electrons' and holes', whose masses depend strongly on the functional, and whose real carriers often hop as small polarons."}, "notes": ["The layers lie in the ac plane.", "A carrier's mass is the harmonic mean over directions.", "The distance to the next band is the least at one k-point, among the states within 0.1 eV of the edge.", "The moments are held in their order, which a real crystal may have lost at 300 K. Another order, even of nearly the same energy, can halve or double a heavy mass.", "The remaining notes are on the crystal's structure and ground state.", "Without a U, the gap in r²SCAN+rVV10 of a compound with moments on an open d shell can be several times too narrow.", "r²SCAN+rVV10 can choose the wrong magnetic order, or give one to a crystal that really has none."], "caution": "Some of these results are doubtful; see the notes after them.", "structure": {"cell": {"a": 3.69, "b": 7.181, "c": 16.145}, "sites": [["Fe", "2a", 0, 0.1024, 0], ["C", "2a", 0, 0.1438, 0.3351], ["C", "2a", 0, 0.1616, 0.1857], ["C", "2a", 0, 0.2525, 0.2621], ["C", "2a", 0, 0.4476, 0.2646], ["C", "2a", 0, 0.4412, 0.1161], ["C", "2a", 0, 0.4592, 0.6898], ["N", "2a", 0, 0.0512, 0.3936], ["N", "2a", 0, 0.2538, 0.1139], ["H", "2a", 0, 0.0113, 0.1821], ["H", "2a", 0, 0.3088, 0.6872], ["H", "2a", 0, 0.488, 0.5569], ["H", "2a", 0, 0.521, 0.3232], ["Br", "2b", 0.5, 0.1222, 0.5585], ["Br", "2b", 0.5, 0.322, 0.9398]], "relaxed_in": "r²SCAN+rVV10", "starting_structure": "a measured one from the Crystallography Open Database"}, "values": {"electron_mass_mₑ": 3.7, "electron_masses_by_direction_mₑ": {"along c": 2.3, "along a": 3.6, "along b": 11}, "electron_mass_within_layers_mₑ": 2.8, "electron_density_of_states_mass_mₑ": 3.2, "effective_density_of_conduction_states_at_300_K_per_cm3": 1.4e+20, "distance_to_the_next_conduction_band_of_its_spin_eV": 0.0, "hole_mass_mₑ": 26, "hole_masses_by_direction_mₑ": {"along b": 16, "along c": 37, "along a": 38}, "hole_mass_within_layers_mₑ": 37, "hole_density_of_states_mass_mₑ": 13, "effective_density_of_valence_states_at_300_K_per_cm3": 1.2e+21, "distance_to_the_next_valence_band_of_its_spin_eV": 0.0}, "ground_state": {"method": "r²SCAN+rVV10", "program": "dft", "energy_above_hull_meV_per_atom": 243, "magnetic_order": "antiferromagnetic"}, "notes_on_the_results": {"notes": ["The gap of these bands, 0.99 eV, is well under HSE06's, 2.32, but HSE06 can overstate the gaps of such compounds, so either may be the nearer.", "The magnetic cell is twice as large as the crystal's primitive cell. That folds the bands, so the next band can be the same one, brought from another wavevector."]}, "run_times": {"this_property": ["r²SCAN+rVV10 single point with band energies, 5 runs (60 atoms, 48 k-points, spin-polarised): from 67 s (bands at 23 k-points) to 8.9 min (bands at 320 k-points) on 16 vCPUs (AMD EPYC), summing to 26 min.", "BoltzTraP2, band interpolation and Boltzmann transport (60 atoms, 18 bands, 245 irreducible k-points): 4 s on 4 vCPUs (AMD EPYC).", "Together these used 7.0 vCPU-hours."]}}